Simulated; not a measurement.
{"formula": "LiTlHfCl6", "space_group": "P-31c", "property": "Bader charges", "method": {"name": "r²SCAN+rVV10, with Bader's analysis of the density", "program": "our DFT code", "known_error": "In our tests on over 100 crystals, our DFT code's and VASP's mean charges of an element differed by 0.01 e in the median, and by about 0.3 e at most, in perchlorates, where our DFT code's match a calculation with all the electrons."}, "notes": ["A Bader charge is not an oxidation state: in a salt it's usually smaller, and in an alloy it also counts how the atoms share the space.", "Our own script averages the atoms' charges, and gives any maximum of the density on a bond between two like atoms of a non-metal or metalloid to those atoms.", "The values leave out spin–orbit coupling.", "The remaining notes are on the crystal's structure and ground state.", "The gap of a halide in r²SCAN+rVV10 is typically 25 to 35% too narrow, by our tests.", "With spin–orbit coupling a gap in r²SCAN+rVV10 is usually too narrow, so it needn't be nearer the real one than the gap without."], "values": {"mean_charges_e": {"Li": 0.91, "Tl": 0.8, "Hf": 2.51, "Cl": -0.7}, "mean_basin_volumes_Å3": {"Li": 3.6, "Tl": 32.6, "Hf": 11.5, "Cl": 32.5}}, "structure": {"cell": {"a": 6.511, "c": 13.656}, "sites": [["Li", "2c", "1/3", "2/3", 0.25], ["Tl", "2b", 0, 0, 0], ["Hf", "2d", "2/3", "1/3", 0.25], ["Cl", "12i", 0.0101, 0.3784, 0.6458]], "relaxed_in": "r²SCAN+rVV10", "starting_structure": "a calculated one from the Alexandria database"}, "ground_state": {"method": "r²SCAN+rVV10", "program": "our DFT code", "energy_above_hull_meV_per_atom": 35, "magnetic_order": "none"}, "notes_on_the_results": {"notes": ["The basins leave out 3% of the cell, where the density is under 0.001 electrons per bohr³."]}, "run_times": {"this_property": ["Our DFT code, r²SCAN+rVV10 single point with Bader charges (18 atoms, 108 k-points): 8 s on 16 vCPUs (AMD EPYC)."]}}